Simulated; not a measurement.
{"material": "Ga", "space_group": "Cmce (64)", "method": "Plane-wave PAW DFT in our DFT code, on a perfect, fully ordered crystal, which may really be disordered, or stable only at another pressure or temperature. The main method, r²SCAN, relaxed it at 0 K within its space group, and searched its primitive cell for a lower electronic or magnetic state. Its Fermi surface is in r²SCAN, PBEsol, LAK (the meta-GGA of Lebeda, Aschebrock and Kümmel), HSE06 and r²SCAN with spin–orbit coupling, all from that structure and any moments, with no further search. Spin–orbit coupling is left out unless it's named. The interpolated bands were cut into sheets at a row of energies, for a thermal mean at 295 K, and Chambers's formula was summed over the electrons' semiclassical orbits on them, without magnetic breakdown. Except in any section on phonons, the scattering isn't calculated. Every state is assumed to have either the same mean free path λ or the same relaxation time, whose size then cancels from the weak-field Hall coefficient. In r²SCAN, PBEsol, LAK, HSE06 and r²SCAN with spin–orbit coupling the sheets are the program's coarser ones, since the run with the usual ones failed. The Hall tensors for assumed scattering in r²SCAN, PBEsol, LAK, HSE06 and r²SCAN with spin–orbit coupling, at 295 K, and any bands' parts of them, come instead from further runs, in which our own code summed the weak-field limit of Chambers's formula over the sheets' triangles, with no orbits. Those sheets were cut at the usual accuracy.", "definitions": "The Hall tensor R is that of E = (R B) × J, and is negative for electrons. Its mean is a third of its trace. The Hall density is 1/|eR|, from that mean, and counts the carriers only for a single round pocket. ρλ is the resistivity times an equal path, and its mean is that of the mean conductivity. The Hall mobility is the size of the mean R over the mean resistivity, so in an anisotropic metal it mixes directions. It's left out where the anisotropy is extreme, or puts it above the mobility for every choice of axes. The ballistic conductance is per area of the named plane. x lies along a, y in the plane of a and b, and z at right angles to both.", "tests": "Our tests, as shares of a Hall tensor's largest component (or of 0.5e-10 m³/C, if that is more), for assumed scattering: in the main method, finer meshes and sheets moved about 4,000 metals' tensors at 0 K by a median 0.3%, about one in 100 by over 10%, and the worst by 56%. Our own sum over the triangles stands in for the orbits where the usual sheets failed, where ρλ differs over tenfold between directions, or where the tensors at 0 and 295 K lie very far apart. In PBEsol, VASP with BoltzTraP2 repeated 131 cells of up to 8 atoms within a median 2.5% for equal paths and 5% for equal times, though a tenth were over about 20% off, and the worst 73%. The finer settings moved the mean transverse magnetoresistance at 100 T nm by a median 0.3% of itself and up to 20%, where it's over 0.001%. HSE06's k-mesh is twice as coarse as the others', and neither it nor the phonons' meshes were tested.", "lab_check": "Our Hall coefficients missed their lab check, which was fixed beforehand for equal paths. In 16 nonmagnetic elements at room temperature, the main method's differed from the measured ones by a median 59%, and had the wrong sign in 5 of the 14 that aren't near zero. For equal times they differed by 41%, with one of those signs wrong and another value near zero, and with the phonons' own scattering by 24% (in 15), with none wrong. Most of the measurements were taken at second hand, and one doubtful one was left out.", "series": ["Elemental metals: Hall coefficients"], "doubts": ["Some of these results are doubtful; see the notes after them."], "with_the_phonons'_scattering": {"method": "The linearised Boltzmann equation was solved at 295 K, at each functional's own 0 K lattice and without spin–orbit coupling, with harmonic phonons and their couplings from density-functional perturbation theory. It leaves out thermal expansion, anharmonicity, defects and all other scattering. The mean free path is ρλ over the resistivity, averaged over three axes.", "doubts": ["Some of these results are doubtful; see the notes after them."], "by_method": {"r²SCAN": {"Hall_coefficient_1e-10_m3_C": {"field along a": -6.38, "field along b": -0.927, "field along c": -5.51, "mean": -4.27}, "resistivity_uohm_cm": {"along a": 7.21, "along b": 50.9, "along c": 17.0, "mean": 13.8}, "mean_free_path_nm": 13.4, "Hall_mobility_cm2_V_s": 31.0, "cell_lengths_A": [4.471, 7.592, 4.524]}, "PBEsol": {"Hall_coefficient_1e-10_m3_C": {"field along a": 1.56, "field along b": -0.869, "field along c": -0.684, "mean": 0.003}, "resistivity_uohm_cm": {"along a": 6.74, "along b": 43.9, "along c": 16.0, "mean": 12.8}, "mean_free_path_nm": 12.3, "cell_lengths_A": [4.479, 7.594, 4.486]}, "RPBE": {"Hall_coefficient_1e-10_m3_C": {"field along a": -12.2, "field along b": -0.329, "field along c": -0.68, "mean": -4.4}, "resistivity_uohm_cm": {"along a": 9.39, "along b": 56.8, "along c": 20.3, "mean": 17.3}, "mean_free_path_nm": 9.51, "Hall_mobility_cm2_V_s": 25.0, "cell_lengths_A": [4.644, 7.84, 4.64]}}, "the_resistivity's_lab_check": "This method passed its lab check on elemental metals. At room temperature the main method differed from the measured phonon-limited resistivities of 7 nonmagnetic cubic metals by 8% on average (6 too low), and gave no value for one hexagonal one. In the one magnet, whose scattering by spins it leaves out, it was 55% too low. It differed from less certain values for Ru by 13% on average (all too low).", "notes_on_the_results": {"doubts": ["In r²SCAN and PBEsol the program puts the Hall tensor's numerical error at over 5%.", "In r²SCAN the resistivity hadn't converged with the scattering's mesh.", "In PBEsol the program warned that its phonons hadn't converged with their meshes."]}}, "Hall_coefficient_at_295_K_for_assumed_scattering_1e-10_m3_C": {"r²SCAN": {"equal_mean_free_paths": {"field along a": -1.33, "field along b": 2.28, "field along c": -3.16, "mean": -0.736}, "equal_relaxation_times": {"field along a": -5.52, "field along b": -1.2, "field along c": -6.09, "mean": -4.27}}, "PBEsol": {"equal_mean_free_paths": {"field along a": -3.57, "field along b": 1.42, "field along c": 0.759, "mean": -0.464}, "equal_relaxation_times": {"field along a": -4.57, "field along b": -1.47, "field along c": -2.72, "mean": -2.92}}, "LAK": {"equal_mean_free_paths": {"field along a": -1.37, "field along b": 3.39, "field along c": -8.06, "mean": -2.02}, "equal_relaxation_times": {"field along a": -5.78, "field along b": -0.659, "field along c": -9.33, "mean": -5.26}}, "HSE06": {"equal_mean_free_paths": {"field along a": -1.59, "field along b": 2.37, "field along c": -6.13, "mean": -1.78}, "equal_relaxation_times": {"field along a": -5.46, "field along b": -1.09, "field along c": -8.02, "mean": -4.86}}, "r²SCAN with spin–orbit coupling": {"equal_mean_free_paths": {"field along a": -1.55, "field along b": 2.37, "field along c": -2.31, "mean": -0.495}, "equal_relaxation_times": {"field along a": -5.24, "field along b": -1.2, "field along c": -6.34, "mean": -4.26}}}, "its_mean_for_equal_paths": {"sign": "All 5 methods with a value have it negative, though they share that assumption.", "range_across_methods_1e-10_m3_C": 1.56, "as_percent_of_their_mean_size": 140.0}, "from_that_mean": {"r²SCAN": {"sign": "as of electrons", "Hall_density_1e22_per_cm3": 8.48, "Hall_density_per_atom": 1.63, "Hall_mobility_for_each_nm_of_path_cm2_V_s": 0.386}, "PBEsol": {"sign": "as of electrons", "Hall_density_1e22_per_cm3": 13.4, "Hall_density_per_atom": 2.58, "Hall_mobility_for_each_nm_of_path_cm2_V_s": 0.271}, "LAK": {"sign": "as of electrons", "Hall_density_1e22_per_cm3": 3.1, "Hall_density_per_atom": 0.595, "Hall_mobility_for_each_nm_of_path_cm2_V_s": 0.926}, "HSE06": {"sign": "as of electrons", "Hall_density_1e22_per_cm3": 3.5, "Hall_density_per_atom": 0.672, "Hall_mobility_for_each_nm_of_path_cm2_V_s": 0.914}, "r²SCAN with spin–orbit coupling": {"sign": "as of electrons", "Hall_density_1e22_per_cm3": 12.6, "Hall_density_per_atom": 2.42, "Hall_mobility_for_each_nm_of_path_cm2_V_s": 0.254}}, "by_band_in_r²SCAN_for_equal_paths": {"about": "The bands near the Fermi level, upwards in energy, but for those with next to no part. Two that a screw axis sticks together on a face of the zone count as one.", "bands": [{"percent_of_the_conductivity": 0.0, "part_of_the_mean_Hall_coefficient_1e-10_m3_C": 0.179}, {"percent_of_the_conductivity": 57.5, "part_of_the_mean_Hall_coefficient_1e-10_m3_C": 8.93}, {"percent_of_the_conductivity": 42.4, "part_of_the_mean_Hall_coefficient_1e-10_m3_C": -9.85}]}, "magnetoresistance": {"about": "The rise of the resistivity in a field, in % and to no finer than 0.001, for equal paths. It depends only on the field times the path. A mean is over fields and currents along x, y and z. These values have no lab check.", "transverse_mean": {"r²SCAN": {"100 T nm": 4.7, "1000 T nm": 76.0}, "PBEsol": {"100 T nm": 5.2, "1000 T nm": 80.0}, "LAK": {"100 T nm": 4.2, "1000 T nm": 72.0}, "HSE06": {"100 T nm": 4.5, "1000 T nm": 74.0}, "r²SCAN with spin–orbit coupling": {"100 T nm": 4.8, "1000 T nm": 77.0}}, "longitudinal_mean": {"r²SCAN": {"100 T nm": 1.8, "1000 T nm": 29.0}, "PBEsol": {"100 T nm": 1.9, "1000 T nm": 29.0}, "LAK": {"100 T nm": 1.6, "1000 T nm": 28.0}, "HSE06": {"100 T nm": 1.8, "1000 T nm": 30.0}, "r²SCAN with spin–orbit coupling": {"100 T nm": 1.7, "1000 T nm": 28.0}}, "in_r²SCAN_at_100_T_nm": {"field along x": {"current along x": 0.96, "current along y": 5.2, "current along z": 2.7}, "field along y": {"current along x": 5.8, "current along y": 3.3, "current along z": 4.6}, "field along z": {"current along x": 3.4, "current along y": 6.6, "current along z": 1.0}}}, "Fermi_surface": {"r²SCAN": {"rho_lambda_1e-16_ohm_m2": {"along a": 9.98, "along b": 60.8, "along c": 24.6, "mean": 19.1}, "mean_speed_1e5_m_s": 12.8, "ballistic_conductance_1e15_S_m2": {"(001)": 0.338, "(100)": 0.577, "(010)": 0.191, "(110)": 0.519, "(101)": 0.484, "(011)": 0.307, "(111)": 0.451}}, "PBEsol": {"rho_lambda_1e-16_ohm_m2": {"along a": 9.0, "along b": 47.9, "along c": 23.1, "mean": 17.1}, "mean_speed_1e5_m_s": 12.4, "ballistic_conductance_1e15_S_m2": {"(001)": 0.366, "(100)": 0.642, "(010)": 0.231, "(110)": 0.579, "(101)": 0.535, "(011)": 0.338, "(111)": 0.501}}, "LAK": {"rho_lambda_1e-16_ohm_m2": {"along a": 11.5, "along b": 78.7, "along c": 26.2, "mean": 21.8}, "mean_speed_1e5_m_s": 12.7, "ballistic_conductance_1e15_S_m2": {"(001)": 0.311, "(100)": 0.504, "(010)": 0.156, "(110)": 0.451, "(101)": 0.426, "(011)": 0.276, "(111)": 0.397}}, "HSE06": {"rho_lambda_1e-16_ohm_m2": {"along a": 10.3, "along b": 68.0, "along c": 23.9, "mean": 19.5}, "mean_speed_1e5_m_s": 14.0, "ballistic_conductance_1e15_S_m2": {"(001)": 0.344, "(100)": 0.562, "(010)": 0.179, "(110)": 0.504, "(101)": 0.474, "(011)": 0.308, "(111)": 0.442}}, "r²SCAN with spin–orbit coupling": {"rho_lambda_1e-16_ohm_m2": {"along a": 10.3, "along b": 61.7, "along c": 24.9, "mean": 19.5}, "mean_speed_1e5_m_s": 12.6, "ballistic_conductance_1e15_S_m2": {"(001)": 0.334, "(100)": 0.562, "(010)": 0.188, "(110)": 0.506, "(101)": 0.471, "(011)": 0.303, "(111)": 0.44}}}, "at_0_K": {"Hall_coefficient_1e-10_m3_C": {"r²SCAN": {"equal_mean_free_paths": {"field along a": -2.31, "field along b": 3.06, "field along c": -1.97, "mean": -0.404}, "equal_relaxation_times": {"field along a": -6.59, "field along b": -1.12, "field along c": -6.46, "mean": -4.72}}}, "largest_change_of_a_component_with_finer_meshes_and_sheets_in_r²SCAN": {"equal_mean_free_paths": {"1e-10_m3_C": 0.082, "percent_of_the_largest_component": 2.7}, "equal_relaxation_times": {"1e-10_m3_C": 0.018, "percent_of_the_largest_component": 0.3}}}, "copper_calculated_likewise": {"Hall_coefficient_at_295_K_1e-10_m3_C": {"with_the_phonons'_scattering": {"r²SCAN": -0.399, "PBEsol": -0.389, "RPBE": -0.477}, "equal_mean_free_paths": {"r²SCAN": -0.357, "PBEsol": -0.358, "LAK": -0.35, "HSE06": -0.375}, "equal_relaxation_times": {"r²SCAN": -0.452, "PBEsol": -0.453, "LAK": -0.444, "HSE06": -0.472}}, "transverse_magnetoresistance_at_100_T_nm_percent": {"r²SCAN": 0.027, "PBEsol": 0.027, "LAK": 0.027, "HSE06": 0.028}}, "structure_in_r²SCAN": {"conventional_cell": {"lengths_A": [4.4707, 7.5922, 4.5237], "angles_deg": [90.0, 90.0, 90.0]}, "primitive_vectors_A": [[2.2353, -3.7961, 0.0], [2.2353, 3.7961, 0.0], [0.0, 0.0, 4.5237]], "fractional_sites": [["Ga", 0.8441, 0.1559, 0.085], ["Ga", 0.6559, 0.3441, 0.585], ["Ga", 0.3441, 0.6559, 0.415], ["Ga", 0.1559, 0.8441, 0.915]]}, "notes_on_the_results": {"doubts": ["For a field along at least one axis, the Hall coefficient's sign depends on the scattering.", "In r²SCAN its bands' parts of the mean Hall coefficient for equal paths nearly cancel, so unequal scattering could change even its sign.", "In r²SCAN its ρλ differs 6.1-fold between directions, so a polycrystal's Hall coefficient can lie far from this mean."]}, "run_times": ["r²SCAN relaxation of the crystal, with a search for lower electronic states, in our DFT code (4 atoms): 74 s on 32 vCPUs (AMD EPYC 9755).", "r²SCAN Fermi sheets at 295 K, with their orbits in a magnetic field, in our DFT code, in which at least one calculation stopped for want of memory, 2 runs: 26 to 40 s each on 16 vCPUs (Intel Xeon).", "r²SCAN Fermi sheets at 295 K, with their orbits in a magnetic field, in our DFT code (4 atoms): 262 s on 32 vCPUs (AMD EPYC 9755).", "r²SCAN Fermi sheets at 0 K, with their orbits in a magnetic field, in our DFT code (4 atoms): 139 s on 16 vCPUs (Intel Xeon).", "PBEsol Fermi sheets at 295 K, with their orbits in a magnetic field, in our DFT code, in which at least one calculation stopped for want of memory, 2 runs: 25 to 73 s each on 16 vCPUs (Intel Xeon).", "PBEsol Fermi sheets at 295 K, with their orbits in a magnetic field, in our DFT code, in which at least one calculation stopped for want of memory: 34 s on 32 vCPUs (AMD EPYC 9755).", "PBEsol Fermi sheets at 295 K, with their orbits in a magnetic field, in our DFT code (4 atoms): 124 s on 32 vCPUs (Intel Xeon).", "LAK Fermi sheets at 295 K, with their orbits in a magnetic field, in our DFT code, in which at least one calculation stopped for want of memory: 33 s on 16 vCPUs (Intel Xeon).", "LAK Fermi sheets at 295 K, with their orbits in a magnetic field, in our DFT code (4 atoms): 150 s on 16 vCPUs (AMD EPYC 9755).", "HSE06 Fermi sheets at 295 K, with their orbits in a magnetic field, in our DFT code, in which at least one calculation stopped for want of memory, 2 runs: 42 to 83 s each on 16 vCPUs (Intel Xeon).", "HSE06 Fermi sheets at 295 K, with their orbits in a magnetic field, in our DFT code (4 atoms): 131 s on 32 vCPUs (AMD EPYC 9755).", "r²SCAN with spin–orbit coupling Fermi sheets at 295 K, with their orbits in a magnetic field, in our DFT code, in which at least one calculation stopped for want of memory, 2 runs: 39 to 54 s each on 16 vCPUs (AMD EPYC).", "r²SCAN with spin–orbit coupling Fermi sheets at 295 K, with their orbits in a magnetic field, in our DFT code (4 atoms): 83 s on 32 vCPUs (Intel Xeon).", "r²SCAN Fermi sheets at 0 K, with their orbits in a magnetic field, in our DFT code, in which at least one calculation stopped for want of memory: 90 s on 16 vCPUs (Intel Xeon).", "r²SCAN Fermi sheets at 0 K, with their orbits in a magnetic field, in our DFT code (4 atoms): 180 s on 32 vCPUs (Intel Xeon).", "r²SCAN phonons and their Hall coefficient, in our DFT code (4 atoms): 3,573 s on 32 vCPUs (AMD EPYC 9755).", "PBEsol relaxation of the crystal, with a search for lower electronic states, in our DFT code (4 atoms): 63 s on 32 vCPUs (AMD EPYC 9755).", "PBEsol phonons and their Hall coefficient, in our DFT code (4 atoms): 2,206 s on 32 vCPUs (AMD EPYC 9755).", "RPBE relaxation of the crystal, with a search for lower electronic states, in our DFT code (4 atoms): 112 s on 32 vCPUs (Intel Xeon).", "RPBE phonons and their Hall coefficient, in our DFT code (4 atoms): 3,488 s on 32 vCPUs (Intel Xeon).", "r²SCAN Fermi sheets at 295 K, for the sum over their triangles, in our DFT code (4 atoms): 1,247 s on 16 vCPUs (AMD EPYC).", "PBEsol Fermi sheets at 295 K, for the sum over their triangles, in our DFT code, in which at least one calculation stopped for want of memory: 71 s on 16 vCPUs (AMD EPYC).", "PBEsol Fermi sheets at 295 K, for the sum over their triangles, in our DFT code (4 atoms): 791 s on 32 vCPUs (AMD EPYC).", "LAK Fermi sheets at 295 K, for the sum over their triangles, in our DFT code (4 atoms): 813 s on 16 vCPUs (AMD EPYC).", "HSE06 Fermi sheets at 295 K, for the sum over their triangles, in our DFT code (4 atoms): 1,093 s on 16 vCPUs (AMD EPYC).", "r²SCAN with spin–orbit coupling Fermi sheets at 295 K, for the sum over their triangles, in our DFT code, in which at least one calculation stopped for want of memory: 71 s on 16 vCPUs (Intel Xeon).", "r²SCAN with spin–orbit coupling Fermi sheets at 295 K, for the sum over their triangles, in our DFT code (4 atoms): 1,795 s on 32 vCPUs (Intel Xeon)."]}